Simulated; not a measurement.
{"formula": "MgSn2O2(PO4)2", "space_group": "Fdd2", "property": "spin–orbit splittings at the band edges", "method": {"name": "r²SCAN with spin–orbit coupling", "program": "dft", "known_error": "In our tests on 11 semiconductors with no atom heavier than tellurium, r²SCAN's split-off energies were typically 5% under the measured ones (in Carrier and Wei, arXiv:cond-mat/0403409), while its gaps are usually too narrow, and its spin splittings have had only one test against measurement (Sakano et al., arXiv:1205.3005)."}, "notes": ["The bands, and so the gap, were made self-consistent with spin–orbit coupling, with no atom moved.", "The remaining notes are on the crystal's structure and ground state.", "The gap in r²SCAN is typically 20 to 30% too narrow, by our tests."], "values": {"r²SCAN_gap_without_the_coupling_eV": 3.62, "r²SCAN_gap_with_the_coupling_eV": 3.63, "valence_top_at": "Γ", "conduction_bottom_at": "Γ", "valence_spin_splitting_meV": 0, "valence_spin_splitting_coefficient_α_eV_Å": "under 0.05", "conduction_spin_splitting_meV": 0, "conduction_spin_splitting_coefficient_α_eV_Å": "under 0.05"}, "structure": {"cell": {"a": 12.255, "b": 16.591, "c": 7.275}, "sites": [["Mg", "8a", 0, 0, 0], ["Sn", "16b", 0.1093, 0.1111, 0.3636], ["P", "16b", -0.0001, 0.2936, 0.2292], ["O", "16b", 0.0032, 0.1537, 0.5567], ["O", "16b", 0.013, 0.422, 0.7088], ["O", "16b", 0.0212, 0.348, 0.3959], ["O", "16b", 0.0955, 0.2321, 0.2148], ["O", "16b", 0.1062, 0.2559, 0.7471]], "relaxed_in": "r²SCAN", "starting_structure": "a calculated one from the Alexandria database"}, "ground_state": {"method": "r²SCAN", "program": "dft", "energy_above_hull_meV_per_atom": 93, "magnetic_order": "none"}, "notes_on_the_results": {"notes": ["Without the coupling, neither edge is a threefold level that lies clear of the other bands, so no split-off energy is given.", "Spins at the valence edge: the band's two branches lie within 1 meV of each other. Near Γ they have no splitting that is linear in k, or one with a coefficient under 0.05 eV Å. The fit gives about 0.008, which is too small to be resolved here.", "Spins at the conduction edge: the band's two branches lie within 1 meV of each other. Near Γ they have no splitting that is linear in k, or one with a coefficient under 0.05 eV Å. The fit gives about 0.015, which is too small to be resolved here."]}, "run_times": {"this_property": ["r²SCAN+SOC single point with band energies (30 atoms, 32 k-points, with a search for the band edges over many further k-points): 80 s on 16 vCPUs (AMD EPYC)."]}}